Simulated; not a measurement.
{"formula": "MgScO(BO3)", "space_group": "Pnma", "property": "dielectric response", "method": {"name": "r²SCAN perturbation theory, at 0 K", "program": "dft", "known_error": "In our tests against measurements, in r²SCAN, electronic permittivities under 5, in transition metals' compounds, were typically 10% off (4 crystals), and static ones under 20 were 4% off (85, mostly measured at room temperature)."}, "notes": ["The indices and the reflectance, at normal incidence, hold well below the gap and above the vibrations, and the polarisability is by Clausius and Mossotti's relation. A single permittivity is a mean over directions, and the single index and the reflectance follow from the mean electronic permittivity. The principal indices are listed lowest first, and the birefringence is their spread.", "Tensors have x along a and y in the plane of a and b, and a Born tensor is that of the atom at its site's listed position, with a row for each direction of the field. An element's sites are numbered in the structure's order.", "The listed frequencies are harmonic, at Γ and transverse, with each degenerate set given once. Stability away from Γ wasn't calculated.", "The remaining notes are on the crystal's structure and ground state.", "The gap in r²SCAN is typically 20 to 30% too narrow, by our tests."], "caution": "The crystal's structure or ground state is in some doubt; see the notes after the results.", "values": {"static_permittivity": 11.1, "electronic_permittivity": 3.28, "ionic_permittivity": 7.85, "refractive_index": 1.81, "principal_refractive_indices": [1.796, 1.811, 1.829], "birefringence": 0.033, "reflectance_below_the_gap": 0.083, "electronic_polarisability_Å3_per_formula_unit": 7.37, "static_permittivity_tensor": [[8.63, 0, 0], [0, 12.5, 0], [0, 0, 12.3]], "electronic_permittivity_tensor": [[3.23, 0, 0], [0, 3.28, 0], [0, 0, 3.34]], "born_charges_e": [{"site": "Mg", "mean": 2.19, "tensor": [[2.35, 0, -0.11], [0, 2.1, 0], [-0.31, 0, 2.11]]}, {"site": "Sc", "mean": 3.54, "tensor": [[3.2, 0, 0.52], [0, 4.08, 0], [0.28, 0, 3.35]]}, {"site": "B", "mean": 2.06, "tensor": [[2.54, 0, 0.69], [0, 0.66, 0], [0.26, 0, 2.98]]}, {"site": "O1", "mean": -2.21, "tensor": [[-1.92, 0, -0.3], [0, -2.76, 0], [-0.14, 0, -1.96]]}, {"site": "O2", "mean": -1.79, "tensor": [[-2.37, 0, -0.3], [0, -1.27, 0], [-0.13, 0, -1.74]]}, {"site": "O3", "mean": -1.95, "tensor": [[-1.87, 0, -0.72], [0, -1.57, 0], [-0.56, 0, -2.41]]}, {"site": "O4", "mean": -1.83, "tensor": [[-1.93, 0, -0.06], [0, -1.23, 0], [0.05, 0, -2.33]]}], "infrared_active_frequencies_cm-1": [159, 174, 177, 179, 185, 196, 253, 264, 289, 301, 334, 343, 392, 394, 402, 417, 483, 509, 521, 549, 595, 614, 638, 666, 667, 729, 948, 949, 1220, 1242, 1354, 1375], "permittivity_that_each_adds": [0.05, 1.37, 1.51, 0.0, 0.3, 0.04, 0.03, 0.24, 0.03, 0.18, 0.54, 0.97, 0.19, 0.25, 0.34, 0.06, 0.66, 0.36, 0.25, 0.05, 0.01, 0.0, 0.0, 0.0, 0.0, 0.09, 0.0, 0.0, 0.18, 0.1, 0.02, 0.05], "other_optical_frequencies_cm-1": [102, 133, 136, 141, 145, 151, 181, 183, 192, 205, 221, 228, 229, 238, 240, 241, 249, 267, 296, 330, 334, 335, 336, 336, 347, 391, 392, 414, 429, 485, 487, 494, 525, 526, 599, 601, 623, 628, 666, 680, 728, 729, 729, 946, 958, 1213, 1315, 1325, 1350], "highest_polar_longitudinal_frequency_cm-1": 1428}, "structure": {"cell": {"a": 9.483, "b": 3.23, "c": 9.336}, "sites": [["Mg", "4c", 0.0961, 0.25, 0.1889], ["Sc", "4c", 0.112, 0.25, 0.5887], ["B", "4c", 0.1785, 0.25, 0.8759], ["O", "4c", 0.0139, 0.25, 0.3878], ["O", "4c", 0.0367, 0.25, 0.8502], ["O", "4c", 0.234, 0.25, 0.0129], ["O", "4c", 0.2655, 0.25, 0.756]], "relaxed_in": "r²SCAN", "starting_structure": "a calculated one from the Open Quantum Materials Database"}, "ground_state": {"method": "r²SCAN", "program": "dft", "energy_above_hull_meV_per_atom": 0, "magnetic_order": "none"}, "notes_on_the_results": {"notes": ["Of the 7.85 that the ions add to the mean permittivity, 1.51 comes from the vibration at 177 cm⁻¹ (kinetic energy 60% O and 33% Sc), 1.37 from that at 174 cm⁻¹ (56% O and 34% Sc) and 0.97 from that at 343 cm⁻¹ (46% O and 41% Mg). The polar vibrations' mean frequency, weighted by what each adds and taken over inverse squares, is 242 cm⁻¹.", "The lowest optical vibration's kinetic energy is 43% Sc, 38% O and 19% Mg, and the highest one's 71% B and 28% O.", "The structure's symmetry forbids piezoelectricity.", "The remaining notes are on the crystal's structure and ground state.", "Learned potentials relaxed some other structures of this formula and put them higher, and DFT didn't calculate them, so one may still be lower."]}, "run_times": {"this_property": ["r²SCAN DFPT Γ-point phonons, permittivity and Born charges with their ground state (28 atoms, 32 k-points, further k-points of its own for the field's response): 33 s on 16 vCPUs (AMD EPYC)."]}}